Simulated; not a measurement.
{"formula": "CuSbSe2", "space_group": "Pnma", "property": "refractive index and optical absorption", "method": {"name": "r²SCAN+rVV10 by independent particles, moved to HSE06's gap, without excitons, local fields, phonons or spin–orbit coupling", "program": "dft", "known_error": "In our tests on 54 crystals with direct gaps over 1.2 eV, it missed the refractive index measured below the gap by 3% on average, while Abbe numbers were about a quarter too high, and absorption near the edge was often only half the measured."}, "notes": ["Local fields would lower the index and the absorption most for light polarised perpendicular to its layers. In our tests on four layered semiconductors, that index less the one within the layers was 0.2 to 0.6 too high, so a large birefringence may be half the real one, and a small one many times too small or of the wrong sign. If p, d or f levels of Sb form a band edge, spin–orbit coupling mixes them, which can brighten a weak or forbidden transition, though not one that parity forbids, and can shrink the spread between polarisations.", "The onsets share the error of HSE06's gap. In our tests on 80 compounds of Cu or Ag, HSE06 missed the measured gap by 0.35 eV on average, and was usually too narrow.", "Coordinates of k are in the reciprocal axes of the conventional cell.", "The remaining notes are on the crystal's structure and ground state.", "r²SCAN+rVV10 puts Cu's and Ag's filled d levels too high, so such a compound's gap is typically 0.6 to 1.1 eV too narrow, and can close."], "caution": "Some of these results are doubtful; see the notes after them.", "structure": {"cell": {"a": 6.347, "b": 3.969, "c": 14.923}, "sites": [["Cu", "4c", 0.2462, 0.25, 0.1716], ["Sb", "4c", 0.2749, 0.25, 0.9404], ["Se", "4c", 0.1213, 0.25, 0.3236], ["Se", "4c", 0.3756, 0.25, 0.5972]], "relaxed_in": "r²SCAN+rVV10", "starting_structure": "a calculated one from the Materials Project"}, "values": {"refractive_index_at_long_wavelengths": 3.76, "electronic_permittivity": 14.2, "refractive_index_at_589_nm": 5.22, "refractive_index_at_589_nm_by_polarisation": {"along a": 4.76, "along b": 5.61, "along c": 5.28}, "birefringence_at_long_wavelengths": 0.324, "birefringence_at_589_nm": 0.85, "abbe_number": null, "onset_of_direct_absorption_at_1_per_μm_eV": 1.33, "onset_above_band_gap_eV": 0.12, "onset_of_direct_absorption_at_10_per_μm_eV": 1.66, "direct_absorption_at_589_nm_per_μm": 30, "efficiency_of_an_ideal_solar_cell_0.5_μm_thick_by_direct_absorption_percent": 29.5}, "ground_state": {"method": "r²SCAN+rVV10", "program": "dft", "energy_above_hull_meV_per_atom": 0, "magnetic_order": "none"}, "notes_on_the_results": {"notes": ["Every transition is moved up by 0.49 eV, which makes the least direct gap 1.30 eV, as in HSE06. The band gap in HSE06 is 1.21 eV, and without phonons nothing is absorbed between the two.", "The transition across r²SCAN+rVV10's least direct gap, at a point near k = (0.14, 0, 0), is weak: its Kane energy 2|p|²/m is 0.30 eV, as a mean over polarisations (0.00 along a, 0.00 along b and 0.90 along c). The first transition at that point whose mean Kane energy is 1 eV or more lies 0.06 eV higher.", "Some polarisation reaches 1 per μm at 1.31 eV, and at 1.39 eV all of them do, a spread of 0.08 eV. By axis, it is first reached at 1.39 eV along a, 1.33 eV along b and 1.31 eV along c.", "Up to 8 eV, the mean ε₂, smoothed, has a peak of 19 at 2.6 eV.", "Light of 589 nm lies above the direct gap, so the index there is the real part of a complex one, which we haven't tested and which can change fast with the wavelength. The mean index doesn't rise from 656 nm to 486, where it is 4.74 and 4.33, so it has no Abbe number.", "Sunlight (AM1.5G) offers 39.6 mA/cm² above the band gap of 1.21 eV, of which a film 500 nm thick on a mirror, with no reflection at its front, absorbs 35.2 by direct transitions. With only the radiative loss of a perfect absorber with that gap, a film's efficiency would be 29.5%.", "Spin–orbit coupling, which is left out, narrows the least direct gap by 0.09 eV, and may move the onsets by as much."]}, "run_times": {"this_property": ["HSE06 single point with band energies (16 atoms, 64 k-points, bands at 3 k-points): 58 s on 32 vCPUs (AMD EPYC).", "r²SCAN+rVV10 single point with independent-particle optics (16 atoms, 100 k-points, 70 empty bands): 20 min on 4 vCPUs (AMD EPYC).", "r²SCAN+rVV10 single point with independent-particle optics (16 atoms, 100 k-points, 1 k-point for the optics, 24 empty bands): 25 s on 16 vCPUs (AMD EPYC).", "Together these used 1.9 vCPU-hours."]}}